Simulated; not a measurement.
{"formula": "Sc2InB2", "space_group": "Cmmm", "property": "relaxed structure and formation energy", "method": {"name": "r²SCAN", "program": "dft", "known_error": "On alloys and other crystals with few anions or none in our tests, it missed measured formation enthalpies by 0.05 eV per atom and volumes by 1.5% on average. Its competing phases and elements may have used any of our builds. Put on one zero, their energies agreed within 0.13 meV per atom in nine of ten, but about one magnetic run in fifty ended in another state."}, "notes": ["A learned potential took the relaxation's first steps, and DFT finished it. No distortion of lower symmetry was looked for, except any that an order of spins or orbitals brings, so the crystal may be unstable against one.", "The hull is built from a list of measured and predicted phases of these elements, in the same method. Most of those were relaxed by a learned potential and then loosely by DFT, which in a few left the potential's cell as it was.", "In our tests the cohesive energies of 22 transition metals missed by 0.4 eV per atom on average, and a compound carries its elements' errors in proportion.", "The states at the Fermi level are averaged over about 0.1 eV.", "Our list of phases has no other structure of this formula, so none was compared."], "values": {"formation_energy_eV_per_atom": -0.666, "energy_above_hull_meV_per_atom": 98, "cohesive_energy_eV_per_atom": 5.23, "band_gap_eV": 0.0, "states_at_fermi_level_per_eV_per_atom": 0.36, "unenhanced_sommerfeld_coefficient_mJ_per_K2_per_mol_of_atoms": 0.84, "density_g_per_cm3": 5.13, "volume_Å3_per_atom": 14.64, "magnetic_order": "none", "dimensions_of_bonding": 3, "is_polar": false, "nearest_neighbours_Å": {"B–B": 1.77, "Sc–B": 2.47, "In–B": 2.77}, "neighbours": {"Sc": "6 B (2 at 2.47 and 4 at 2.59 Å), 7 Sc (4 at 3.04 to 3.20 and 3 at 3.63 to 3.70 Å) and 4 In at 3.05 Å", "In": "2 B at 2.77 Å, 8 Sc at 3.05 Å and 2 In at 3.20 Å", "B": "2 B at 1.77 Å (130° apart), 6 Sc (2 at 2.47 and 4 at 2.59 Å) and 1 In at 2.77 Å"}, "lowest_mixture_of_other_formulas": [{"formula": "ScB2", "space_group": "P6/mmm", "share_of_atoms": 0.6, "formation_energy_eV_per_atom": -0.903, "structure_is_from": "the Materials Project"}, {"formula": "ScIn", "space_group": "P4/mmm", "share_of_atoms": 0.4, "formation_energy_eV_per_atom": -0.556, "structure_is_from": "the Materials Project"}], "energy_above_that_mixture_meV_per_atom": 98}, "structure": {"cell": {"a": 3.203, "b": 12.579, "c": 3.634}, "sites": [["Sc", "4i", 0, 0.1471, 0], ["In", "2c", 0.5, 0, 0.5], ["B", "4j", 0, 0.2797, 0.5]], "relaxed_in": "r²SCAN", "before_relaxation": {"source": "a calculated one from the Open Quantum Materials Database", "space_group": "Cmmm", "cell": {"a": 3.194, "b": 12.774, "c": 3.601}, "sites": [["Sc", "4i", 0, 0.1477, 0], ["In", "2c", 0.5, 0, 0.5], ["B", "4j", 0, 0.2789, 0.5]]}}, "notes_on_the_results": {"notes": ["The formation energy is relative to hcp Sc (ferromagnetic in r²SCAN, unlike the real metal; the moments lower that metal by about 40 meV per Sc atom), tetragonal In and α-rhombohedral B.", "No lower state came from starting with parallel or opposed spins."]}, "run_times": {"relaxation_and_ground_state": ["The learned potential PET-MAD, first guess at the structure, which DFT may not use (5 atoms): 13 s on 4 vCPUs (Intel Xeon).", "r²SCAN single point, 11 runs: from 9 s (5 atoms, 450 k-points, light settings) to 20 s (5 atoms, 450 k-points, spin-polarised, light settings) on 4 vCPUs (Intel Xeon), summing to 2.5 min.", "r²SCAN single point, 2 runs (10 atoms, spin-polarised, light settings): 4 s (270 k-points) and 4 s (240 k-points) on 16 vCPUs (AMD EPYC).", "r²SCAN relaxation (5 atoms, 480 k-points, 5 steps): 14 s on 4 vCPUs (Intel Xeon).", "r²SCAN relaxation (5 atoms, 1,120 k-points, 5 steps): 8 s on 16 vCPUs (Intel Xeon).", "r²SCAN single point with band energies (5 atoms, 576 k-points, bands at 462 k-points): 19 s on 4 vCPUs (Intel Xeon).", "Together these used 18 vCPU-minutes."]}}